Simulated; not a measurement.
{"formula": "La5Mg4Ga", "space_group": "P4/mmm", "property": "phonon-limited electrical resistivity", "method": {"name": "An attempt at harmonic phonons and their coupling to each spin's electrons by linear response in PBEsol, without spin–orbit coupling", "program": "dft", "known_error": "It leaves out magnons and disorder of the spins, and in our tests it gave 0.24 to 0.79 times the measured resistivities of seven magnets that are ordered at 300 K, and Fe's current a polarisation of 21%, against 77% measured in a film (arXiv:2412.20531)."}, "notes": ["It's in PBEsol since we don't run r²SCAN's linear response on magnets."], "caution": "The crystal's structure or ground state is in some doubt; see the notes after the results.", "structure": {"cell": {"a": 3.906, "c": 20.061}, "sites": [["La", "1a", 0, 0, 0], ["La", "2g", 0, 0, 0.2048], ["La", "2g", 0, 0, 0.4133], ["Mg", "2h", 0.5, 0.5, 0.1023], ["Mg", "2h", 0.5, 0.5, 0.3057], ["Ga", "1d", 0.5, 0.5, 0.5]], "relaxed_in": "r²SCAN", "starting_structure": "a calculated one from the Alexandria database"}, "values": {"resistivity_300K_microohm_cm": null}, "ground_state": {"method": "r²SCAN", "program": "dft", "energy_above_hull_meV_per_atom": 23, "magnetic_order": "ferrimagnetic", "kind_of_order_is_decided_in_this_method": false}, "notes_on_the_results": {"notes": ["No value is given. PBEsol loses its moments, so the response would be of another state than the ground state's. Either state may be the real one.", "The remaining notes are on the crystal's structure and ground state.", "The magnetic order is undecided, since a rougher run with opposed spins, which are slight within the atomic spheres, ended near or below parallel spins and wasn't followed up. DFT often gives a metal weak moments that the real one lacks, so this one's may not be real."]}, "run_times": {"this_property": ["PBEsol single point, 3 runs (10 atoms): from 9 s (324 k-points) to 32 s (324 k-points, spin-polarised) on 4 vCPUs, summing to 54 s.", "PBEsol relaxation (10 atoms, 128 k-points, 5 steps): 10 s on 4 vCPUs (AMD EPYC).", "Together these used 4.3 vCPU-minutes."]}}